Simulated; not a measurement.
{"formula": "PaPSe", "space_group": "I4/mmm", "property": "Bader charges", "method": {"name": "r²SCAN, with Bader's analysis of the density", "program": "our DFT code", "known_error": "In our tests on over 100 crystals, our DFT code's and VASP's mean charges of an element differed by 0.01 e in the median, and by about 0.3 e at most, in perchlorates, where our DFT code's match a calculation with all the electrons."}, "notes": ["A Bader charge is not an oxidation state: in a salt it's usually smaller, and in an alloy it also counts how the atoms share the space.", "Our own script averages the atoms' charges, and gives any maximum of the density on a bond between two like atoms of a non-metal or metalloid to those atoms.", "Electrons between the atoms, as in an electride, count as an atom's unless the density has a maximum there.", "The values leave out spin–orbit coupling.", "The remaining notes are on the crystal's structure and ground state.", "Few compounds of Pa have been made, so a missing competing phase is likelier than usual.", "DFT can miss strong correlation in the 5f bands of protactinium, so the real states at the Fermi level may be quite different."], "caution": "The crystal's structure or ground state is in some doubt; see the notes after the results.", "structure": {"cell": {"a": 3.989, "c": 16.044}, "sites": [["Pa", "4e", 0, 0, 0.1203], ["P", "4c", 0, 0.5, 0], ["Se", "4e", 0, 0, 0.3146]], "relaxed_in": "r²SCAN", "starting_structure": "a calculated one from the Alexandria database"}, "values": {"mean_charges_e": {"Pa": 1.94, "P": -0.86, "Se": -1.09}, "mean_basin_volumes_Å3": {"Pa": 19.2, "P": 18.9, "Se": 25.8}}, "ground_state": {"method": "r²SCAN", "program": "our DFT code", "energy_above_hull_meV_per_atom": 13, "magnetic_order": "antiferromagnetic", "kind_of_order_is_decided_in_this_method": false}, "notes_on_the_results": {"notes": ["The remaining notes are on the crystal's structure and ground state.", "Learned potentials relaxed some other structures of this formula and put them higher, and DFT didn't calculate them, so one may still be lower.", "The magnetic order is undecided, since the lowest states are too close to rank with confidence. Only some starts reach its moments, and DFT often gives such a metal moments that the real one lacks, so this one's may not be real.", "Spin–orbit coupling takes the ground state's density of states at the Fermi level from 0.69 to 1.04 per eV per atom. So large a change may come from a sharp peak, and is then unreliable.", "The moments vanish in a run with spin–orbit coupling, so the magnetic order that is given may exist only without it."]}, "run_times": {"this_property": ["Our DFT code, r²SCAN single point with Bader charges (12 atoms, 400 k-points, spin-polarised): 1.8 min on 16 vCPUs (Intel Xeon)."]}}